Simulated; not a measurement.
{"reaction": "FeCpMe(CO)2 → FeMe(CO)2 + Cp", "what": "Loss of Cp from dicarbonyl(cyclopentadienyl)(methyl)iron as a radical, in the gas", "ligands": {"Cp": "cyclopentadienyl", "Me": "methyl", "CO": "carbonyl"}, "about": "Each species is calculated as one uncharged molecule in vacuum, in its lowest form found, whatever its form in a real solid, liquid or vapour. Molecules are chosen to fill series, and some have never been made.", "series": ["Loss of Cp from FeCp(CO)2Z as a radical, in the gas"], "method": {"program": "The DFT code, in Gaussian basis sets, with all electrons and scalar relativity (X2C).", "structures": "Shapes, conformers and spins were searched with the learned potential OrbMol-v2. The lowest few of each spin were then relaxed in PBE0-D3(BJ), which also gave the harmonic vibrations. That used x2c-TZVPPall on C and H, and the energies' basis on other atoms.", "energies": "Single points on those structures, each with a search for lower electronic states, in x2c-TZVPPall (quadruple zeta from K on) with added diffuse functions, and with no counterpoise correction. Open shells are unrestricted, and so is a singlet where that lowers it. Each species has the spin that is lowest in ωB97M-V, which is the main method. ωB97M(2) is a double hybrid. Its second-order term can fail badly for a partly filled d shell, above all in the first row.", "CCSD(T)": "On restricted Hartree–Fock orbitals, in x2c-TZVPPall, plus MP2's change on going to x2c-QZVPPall with added diffuse functions. Hf to Hg instead have cc-pwCVTZ-PP and cc-pwCVQZ-PP, with core potentials. The valence is correlated, with any shells just under it, and the rest is frozen. It isn't extrapolated to a complete basis.", "thermal_terms": "An ideal gas at 1 bar, of rigid rotors with PBE0-D3(BJ)'s unscaled harmonic vibrations. The entropy of modes under about 100 cm⁻¹ is damped by Grimme's formula. Only one conformer counts, so entropies and free energies of floppy molecules are rough. All the methods share these terms, and the spin–orbit shift.", "charges_and_bond_orders": "Intrinsic charges and spin populations come from the DFT code's own form of intrinsic atomic orbitals, and bond orders are Wiberg–Mayer indices in similar orbitals.", "spin_orbit_coupling": "Only degenerate radicals' first-order lowering is counted, from their PBE0 orbitals, or for a free atom from the DFT code's built-in PBE atom."}, "check_against_measurements": "This reaction counts as unchecked, as the check had too few cases like it. On 30 measured transition metals' bond enthalpies (nearly all to F, Cl or methyl, and none of them to Zr or Hf), ωB97M-V is off by a mean of 18 kJ/mol (4.8%), and passes the marks that were set beforehand.", "check_of_the_search": "Of 139 random reactions that were searched again, with 2.5 times the effort and other random starts, 0 of 263 species and 2 of 32 saddles came out over 4 kJ/mol lower. The largest fall in a barrier was 41 kJ/mol (13%). The reaction enthalpies moved by a mean of 0.1 kJ/mol (0.04%). That leaves out 1 whose repeat hadn't ended.", "doubts": ["Some of these results are doubtful; see the notes after them."], "products_less_reactants": {"enthalpy_at_298_K_kJ_per_mol": {"ωB97M-V": 341.8, "PBE0-D3(BJ)": 332.3, "r²SCAN-D4": 394.3, "ωB97M(2)": 583.8, "CCSD(T)": 440.9}, "agreement": "The 5 values agree on its sign. They span 251 kJ/mol, or 74% of ωB97M-V's.", "its_parts_kJ_per_mol": {"ωB97M-V electronic energy": 366.8, "spin–orbit shift": 0.0, "PBE0-D3(BJ) zero-point energy": -35.1, "heating to 298 K": 10.1}, "PBE0-D3(BJ)_entropy_at_298_K_J_per_mol_K": 260, "ωB97M-V_Gibbs_energy_at_1_bar_kJ_per_mol": {"298 K": 264, "500 K": 213, "700 K": 162}, "D3(BJ)_dispersion's_part_of_PBE0's_value_kJ_per_mol": 19.9}, "the_broken_bond_in_PBE0-D3(BJ)": {"ligand": "Cp", "binds": "by 5 of its 5 possible donor atoms", "distances_Å": {"Fe–C": [2.091, 2.092, 2.093, 2.094, 2.1]}, "sum_of_those_bonds'_orders": 1.23, "ligand's_intrinsic_charge_e": -0.29, "ligand's_Bader_charge_e": -0.22, "electronic_energy_to_part_the_unrelaxed_fragments_kJ_per_mol": 503, "their_relaxation_afterwards_kJ_per_mol": {"the rest": -132, "the ligand": -13}}, "ceilings_on_the_rate": {"method": "A rough ceiling, as no path was searched: the equilibrium constant, times the rate at which the two products would rejoin if every collision of hard spheres 5 Å across did so, and at most kT/h. A barrier to rejoining, a change of spin or the need to line up makes the real rate lower, perhaps by powers of ten. It's the forward rate alone, in the high-pressure limit, so a small molecule at a reactor's pressure can be far slower, and a surface far faster. The rates aren't checked against measurements, and an error of 10 kJ/mol changes one 8-fold at 300 °C. The methods share their entropies, whose error can be tenfold too, and isn't in the spread.", "200 °C": {"log10_of_the_rate_per_s": {"PBE0-D3(BJ)": -13.5, "r²SCAN-D4": -20.3, "ωB97M(2)": -41.2, "CCSD(T)": -25.4}, "spread_across_methods_in_powers_of_ten": 27.8, "in_ωB97M-V": {"set_by": "the products' parting", "ΔH_kJ_per_mol": 344, "log10_of_the_prefactor_of_exp(−ΔH/RT)_per_s": 23.5}}, "300 °C": {"log10_of_the_rate_per_s": {"PBE0-D3(BJ)": -7.1, "r²SCAN-D4": -12.8, "ωB97M(2)": -30.1, "CCSD(T)": -17.0}, "spread_across_methods_in_powers_of_ten": 22.9, "in_ωB97M-V": {"set_by": "the products' parting", "ΔH_kJ_per_mol": 344, "log10_of_the_prefactor_of_exp(−ΔH/RT)_per_s": 23.4}}, "400 °C": {"log10_of_the_rate_per_s": {"PBE0-D3(BJ)": -2.7, "r²SCAN-D4": -7.5, "ωB97M(2)": -22.2, "CCSD(T)": -11.1}, "spread_across_methods_in_powers_of_ten": 19.5, "in_ωB97M-V": {"set_by": "the products' parting", "ΔH_kJ_per_mol": 344, "log10_of_the_prefactor_of_exp(−ΔH/RT)_per_s": 23.3}}}, "species": [{"species": "FeCpMe(CO)2", "name": "dicarbonyl(cyclopentadienyl)(methyl)iron", "formula": "C8H8FeO2", "spin": "singlet", "spins_tried": ["singlet", "triplet", "quintet"], "starts_relaxed": {"by the learned potential": 38, "by DFT, until clearly higher": 4}, "in_PBE0-D3(BJ)": {"bonds_to_the_centre": [{"ligand": "Cp", "count": 1, "binds": "by 5 of its 5 possible donor atoms", "distances_Å": {"Fe–C": [2.091, 2.092, 2.093, 2.094, 2.1]}, "sum_of_those_bonds'_orders": 1.23, "ligand's_intrinsic_charge_e": -0.29}, {"ligand": "Me", "count": 1, "distances_Å": {"Fe–C": 2.028}, "bond_order": 0.66, "relaxed_force_constant_N_per_m": 183, "ligand's_intrinsic_charge_e": -0.26}, {"ligand": "CO", "count": 2, "distances_Å": {"Fe–C": 1.739}, "bond_order": 0.96, "relaxed_force_constant_N_per_m": 341, "ligand's_intrinsic_charge_e": -0.07}], "angles_degrees": {"C–Fe–C": [86, 94], "C–Fe–Cp": [122, 128]}, "centre's_charge_e": {"intrinsic": 0.7, "Bader": 0.81}, "dipole_moment_D": 2.85, "highest_filled_level_eV": -6.81, "orbital_gap_eV": 6.23, "zero_point_energy_kJ_per_mol": 368.3, "entropy_at_298_K_J_per_mol_K": 422, "strongest_harmonic_infrared_bands_[cm⁻¹,km/mol]": [[604, 67], [628, 80], [674, 66], [2082, 920], [2124, 785]], "atoms_Å": "Fe 0.000 0.000 0.000; C 0.417 1.909 -0.746; C 0.499 1.922 0.659; C -0.777 1.546 1.180; C -1.636 1.314 0.084; C -0.910 1.524 -1.109; H 1.221 2.129 -1.430; H 1.377 2.155 1.240; H -1.037 1.456 2.222; H -2.657 0.976 0.146; H -1.288 1.415 -2.113; C -1.352 -1.510 0.067; H -1.935 -1.422 0.986; H -0.910 -2.508 0.045; H -2.022 -1.420 -0.789; C 0.855 -0.870 1.240; O 1.394 -1.444 2.067; C 0.744 -0.882 -1.301; O 1.210 -1.466 -2.165"}}, {"species": "FeMe(CO)2", "name": "dicarbonyl(methyl)iron", "formula": "C3H3FeO2", "spin": "quartet", "⟨S²⟩_in_ωB97M-V": 3.826, "spins_tried": ["doublet", "quartet"], "electronic_energies_of_other_low_spins_over_this_one_kJ_per_mol": {"doublet": {"ωB97M-V": 23.8, "PBE0-D3(BJ)": 19.2, "r²SCAN-D4": -23.0, "ωB97M(2)": -88.7}}, "starts_relaxed": {"by the learned potential": 34, "by DFT, until clearly higher": 2}, "in_PBE0-D3(BJ)": {"bonds_to_the_centre": [{"ligand": "Me", "count": 1, "distances_Å": {"Fe–C": 2.005}, "bond_order": 0.54, "relaxed_force_constant_N_per_m": 186, "ligand's_intrinsic_charge_e": -0.56}, {"ligand": "CO", "count": 2, "distances_Å": {"Fe–C": 1.912}, "bond_order": 0.67, "relaxed_force_constant_N_per_m": 133, "ligand's_intrinsic_charge_e": -0.19}], "angles_degrees": {"C–Fe–C": [112, 123]}, "centre's_charge_e": {"intrinsic": 0.95, "Bader": 0.96}, "centre's_intrinsic_spin_population": 3.12, "dipole_moment_D": 1.31, "highest_filled_level_eV": -5.81, "orbital_gap_eV": 2.83, "zero_point_energy_kJ_per_mol": 127.9, "entropy_at_298_K_J_per_mol_K": 396, "strongest_harmonic_infrared_bands_[cm⁻¹,km/mol]": [[330, 42], [362, 77], [523, 37], [2067, 2106], [2160, 353]], "atoms_Å": "Fe 0.000 0.000 0.000; C 1.503 -1.326 -0.069; H 2.477 -0.832 -0.138; H 1.400 -1.965 -0.952; H 1.518 -1.981 0.807; C -1.725 -0.416 0.713; O -2.686 -0.805 1.176; C -0.027 1.605 -1.038; O 0.105 2.519 -1.700"}}, {"species": "Cp", "name": "cyclopentadienyl radical", "formula": "C5H5", "smiles": "[CH]1C=CC=C1", "spin": "doublet", "⟨S²⟩_in_ωB97M-V": 0.767}], "notes_on_the_results": {"doubts": ["ωB97M-V's reaction energy is 99 kJ/mol below CCSD(T)'s 466 (both electronic), so the main value is unsure.", "The reaction energy by ωB97M(2) lies 189 kJ/mol outside the range of ωB97M-V, PBE0-D3(BJ) and r²SCAN-D4. Either side may be wrong, as where one determinant describes a species badly.", "The methods disagree on the spin of FeMe(CO)2: the doublet is lower in r²SCAN-D4 and ωB97M(2). Every value is for the quartet.", "CCSD(T) is unsure for FeCpMe(CO)2, whose T1 diagnostic is 0.051.", "CCSD(T) is unsure for FeMe(CO)2, whose T1 diagnostic is 0.041."]}, "run_times": ["search over shapes, conformers and spins, with the learned potential OrbMol-v2, 3 runs (9 to 19 atoms): 20 to 198 s each on 4 vCPUs (AMD EPYC, Intel Xeon).", "PBE0-D3(BJ) relaxations and vibrations, in the DFT code (19 atoms): 659 s on 8 vCPUs (AMD EPYC).", "single points in four functionals, with PBE0's charges and bond orders, in the DFT code (19 atoms): 751 s on 8 vCPUs (AMD EPYC).", "PBE0-D3(BJ) relaxations and vibrations, in the DFT code, 2 runs (9 to 10 atoms): 28 to 869 s each on 4 vCPUs (AMD EPYC).", "single points in four functionals, with PBE0's charges and bond orders, in the DFT code, 3 runs (9 to 10 atoms): 54 to 217 s each on 4 vCPUs (AMD EPYC).", "CCSD(T) in a triple-zeta basis, and MP2 in a quadruple-zeta one, in the DFT code (19 atoms): 993 s on 32 vCPUs (AMD EPYC).", "CCSD(T) in a triple-zeta basis, and MP2 in a quadruple-zeta one, in the DFT code (9 atoms): 579 s on 16 vCPUs (AMD EPYC).", "CCSD(T) in a triple-zeta basis, and MP2 in a quadruple-zeta one, in the DFT code (10 atoms): 66 s on 8 vCPUs (AMD EPYC).", "PBE0-D3(BJ) single points of the two unrelaxed fragments, in the DFT code (9 atoms): 17 s on 8 vCPUs (AMD EPYC)."]}